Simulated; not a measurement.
{"formula": "Ca2ScPt4Al3", "space_group": "P-4m2", "property": "Bader charges", "method": {"name": "r²SCAN, with Bader's analysis of the density", "program": "our DFT code", "known_error": "In our tests on over 100 crystals, our DFT code's and VASP's mean charges of an element differed by 0.01 e in the median, and by about 0.3 e at most, in perchlorates, where our DFT code's match a calculation with all the electrons."}, "notes": ["Sites are numbered by element in the order of the structure's list, and are given only where an element's atoms differ by 0.05 e or more.", "A Bader charge is not an oxidation state: in a salt it's usually smaller, and in an alloy it also counts how the atoms share the space.", "Our own script averages the atoms' charges, and gives any maximum of the density on a bond between two like atoms of a non-metal or metalloid to those atoms.", "Electrons between the atoms, as in an electride, count as an atom's unless the density has a maximum there.", "The values leave out spin–orbit coupling."], "structure": {"cell": {"a": 4.254, "c": 10.748}, "sites": [["Ca", "2g", 0, 0.5, 0.2646], ["Sc", "1a", 0, 0, 0], ["Pt", "1c", 0.5, 0.5, 0.5], ["Pt", "1d", 0, 0, 0.5], ["Pt", "2g", 0, 0.5, 0.8545], ["Al", "1b", 0.5, 0.5, 0], ["Al", "2g", 0, 0.5, 0.622]], "relaxed_in": "r²SCAN", "starting_structure": "a calculated one from the Alexandria database"}, "values": {"mean_charges_e": {"Ca": 1.44, "Sc": 1.56, "Pt": -2.43, "Al": 1.76}, "charges_of_unlike_sites_e": {"Pt1": -1.93, "Pt2": -1.97, "Pt3": -2.91, "Al1": 1.53, "Al2": 1.87}, "mean_basin_volumes_Å3": {"Ca": 13.8, "Sc": 11.1, "Pt": 32.8, "Al": 8.2}}, "ground_state": {"method": "r²SCAN", "program": "our DFT code", "energy_above_hull_meV_per_atom": 54, "magnetic_order": "none"}, "run_times": {"this_property": ["Our DFT code, r²SCAN single point with Bader charges (10 atoms, 432 k-points): 31 s on 4 vCPUs (AMD EPYC)."]}}